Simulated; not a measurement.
{"formula": "MoRuZn", "space_group": "I4mm", "property": "optical response and colour of a metal", "method": {"name": "r²SCAN", "program": "dft", "known_error": "In our tests on 21 metals, its reflectance near 633 nm missed the measured one by 4 percentage points in the median, but by 19 to 28 in copper, TiN and AuAl₂, and in an earlier test by 38 in VN."}, "notes": ["The spectrum is that of independent particles, without local fields or spin–orbit coupling. The free electrons' damping isn't calculated, but taken as 0.1 eV. The transitions between bands are smeared by 0.1 eV, and their lifetimes, which would smooth peaks and dips, are left out.", "A reflectance is a flat surface's at normal incidence, and the colour is that of its mirror reflection in daylight. They and ε are means over polarisations. The film is free-standing and has that mean ε, and the sunlight is AM1.5G. The sphere is far smaller than the wavelength, and a value for a range is a mean over photon energy. The dip is the lowest clear local minimum from 390 to 750 nm, and its place is only rough.", "The lowest plasmon is taken as the first energy at which ε₁ rises through zero with an ε₂ under 2, or under 5 if that zero is sharp. The strongest peak of energy loss can lie far higher. Over 8 eV ε₁ often grazes zero, so the plasmon can be many eV wide, and another zero could have counted. Its energy hasn't been tested against measurement."], "values": {"unscreened_plasma_energy_of_free_electrons_eV": 4.22, "least_unscreened_plasma_energy_over_polarisations_eV": 3.37, "polarisation_of_plasmon_and_onset": "across c", "lowest_plasmon_eV": 14.51, "interband_onset_eV": null, "reflectance_percent": {"450 nm": 58, "550 nm": 52, "633 nm": 54, "650 nm": 55}, "permittivity_at_633_nm": {"ε1": 5.1, "ε2": 24}, "dip_in_reflectance": {"wavelength_nm": 560, "reflectance_percent": 52}, "interband_ε2": {"0.5 eV": 35, "0.75 eV": 28, "1 eV": 27, "1.25 eV": 32, "1.5 eV": 38, "2 eV": 23, "3 eV": 25, "5 eV": 12}, "colour_CIELAB": {"L*": 78, "a*": 2, "b*": -4, "C*": 5}, "sunlight_absorbed_by_an_opaque_piece_percent": 42, "daylight_through_a_10_nm_film_percent": 18, "width_of_hyperbolic_range_eV": 0.0, "absorption_of_a_small_sphere_in_water_um2_per_um3": {"400 to 700 nm": 8.3, "700 to 1350 nm": 3.4}, "mean_interband_ε2_from_800_to_2500_nm": 31}, "structure": {"cell": {"a": 3.049, "c": 9.197}, "sites": [["Mo", "2a", 0, 0, 0], ["Ru", "2a", 0, 0, 0.3467], ["Zn", "2a", 0, 0, 0.6795]], "relaxed_in": "r²SCAN", "starting_structure": "a calculated one from the Alexandria database"}, "ground_state": {"method": "r²SCAN", "program": "dft", "energy_above_hull_meV_per_atom": 81, "magnetic_order": "none"}, "notes_on_the_results": {"notes": ["The free electrons' plasma energy is 4.22 eV (4.6 across c and 3.4 along c). The plasmon is given for light polarised across c, where the crystal conducts best. That polarisation's ε₁ first rises through zero at 0.73 eV, but with an ε₂ of 27 that is too damped to count as a plasmon. The lowest zero that is sharp, or has little loss, is the plasmon at 14.51 eV.", "Up to 8 eV, the mean ε₂ of the transitions between bands has local peaks of 42 at 1.6 eV, 31 at 2.6 eV and 22 at 4.1 eV. For light polarised across c, the ε₂ of the transitions between bands is already over 1 at 0.3 eV, the lowest energy that is looked at, so no onset is given. A clear window, in which it stays under 1 just above the plasmon, is looked for only where the plasmon lies under 5 eV.", "At 633 nm, by axis, ε is 0.82 + 28i across c and 14 + 16i along c. Depending on the polarisation, it reflects 58% across c and 45% along c, a contrast of 13 points.", "The absorption of a small sphere of it in water has no strong, clear peak between 0.5 and 5 eV, but rises to 45 μm² per μm³ by 5 eV. The sphere's plasmon needs ε₁ near −3.5 and a small ε₂.", "From 2.76 eV to 4.13 eV, ε₁ is negative for one polarisation and positive for another, and that is the widest of several such stretches. But to count as hyperbolic it has to be larger in size than ε₂ in both, and no such range is 0.05 eV wide. Within that stretch it comes nearest at 3.73 eV, where ε is −4.3 + 15i across c and 5.4 + 19i along c."]}, "run_times": {"this_property": ["r²SCAN single point with independent-particle optics (3 atoms, 1,600 k-points, 800-point k-mesh for the optics, 46 bands, k·p interpolation between the k-points): 42 s on 4 vCPUs (Intel Xeon)."]}}